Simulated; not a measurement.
{"formula": "Pd3Se4", "space_group": "Fd-3m", "property": "band gap", "method": {"name": "HSE06, without phonons or spin–orbit coupling", "program": "dft", "known_error": "In our tests HSE06 closed several narrow gaps, of up to 0.3 eV, and an optical one of 0.75 eV. A zero can also be false where the real crystal has a lower symmetry."}, "notes": ["The calculation keeps the crystal's symmetry, so it could miss a gap that needs orbitals or charges to order, or atoms to pair."], "values": {"band_gap_eV": 0.0}, "structure": {"origin_choice": 2, "cell": {"a": 10.547}, "sites": [["Pd", "8a", 0.125, 0.125, 0.125], ["Pd", "16d", 0.5, 0.5, 0.5], ["Se", "32e", 0.2602, 0.2602, 0.2602]], "relaxed_in": "r²SCAN", "starting_structure": "a calculated one from the Alexandria database"}, "ground_state": {"method": "r²SCAN", "program": "dft", "energy_above_hull_meV_per_atom": 36, "band_gap_eV": 0.0, "magnetic_order": "none"}, "notes_on_the_results": {"notes": ["The remaining notes are on the crystal's structure and ground state.", "An estimate puts this formula's other structure higher. It rests on a stored DFT result in the DFT code's r²SCAN+rVV10, shifted by a fit to the scale of the DFT code's r²SCAN. Only the shift depends on a structure that a learned potential relaxed."]}, "run_times": {"this_property": ["HSE06 single point with band energies (14 atoms, 4×4×4 k-mesh, bands at 1 k-point): 96 s on 16 vCPUs (Intel Xeon Platinum 8259CL).", "HSE06 single point (14 atoms, 4×4×4 k-mesh): 32 s on 16 vCPUs (AMD EPYC).", "Together these used 34 vCPU-minutes."]}}